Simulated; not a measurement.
{"formula": "Ca3Cd(CO3)4", "space_group": "R32", "property": "spin–orbit splittings at the band edges", "method": {"name": "r²SCAN with spin–orbit coupling", "program": "dft", "known_error": "In our tests on 11 semiconductors with no atom heavier than tellurium, r²SCAN's split-off energies were typically 5% under the measured ones (in Carrier and Wei, arXiv:cond-mat/0403409), while its gaps are usually too narrow, and its spin splittings have had only one test against measurement (Sakano et al., arXiv:1205.3005)."}, "notes": ["The bands, and so the gap, were made self-consistent with spin–orbit coupling, with no atom moved.", "The remaining notes are on the crystal's structure and ground state.", "The gap in r²SCAN is typically 20 to 30% too narrow, by our tests."], "structure": {"cell": {"a": 10.027, "c": 8.553}, "sites": [["Ca", "9d", 0.5214, 0, 0], ["Cd", "3a", 0, 0, 0], ["C", "3b", 0, 0, 0.5], ["C", "9e", 0.4783, 0, 0.5], ["O", "9e", 0.6051, 0, 0.5], ["O", "9e", 0.8723, 0, 0.5], ["O", "18f", 0.016, 0.2044, 0.8367]], "relaxed_in": "r²SCAN", "starting_structure": "a calculated one from the Alexandria database"}, "values": {"r²SCAN_gap_without_the_coupling_eV": 3.97, "r²SCAN_gap_with_the_coupling_eV": 3.97, "valence_top_at": "Γ", "conduction_bottom_at": "Γ", "valence_spin_splitting_meV": 0, "valence_spin_splitting_coefficient_α_eV_Å": "under 0.05", "conduction_spin_splitting_meV": 0, "conduction_spin_splitting_coefficient_α_eV_Å": "under 0.05"}, "ground_state": {"method": "r²SCAN", "program": "dft", "energy_above_hull_meV_per_atom": 35, "magnetic_order": "none"}, "notes_on_the_results": {"notes": ["Without the coupling, the valence edge at Γ has three levels within 76 meV. With it, the second pair of levels there lies 75 meV lower than the first, and the third 78 meV lower. The closest fit to one threefold level has a split-off energy of 4.5 meV. That doesn't count as a value, since unrelated levels can fit so small an energy by chance.", "Without the coupling, the conduction edge isn't a threefold level that lies clear of the other bands, so it gets no split-off energy.", "Spins at the valence edge: the band's two branches lie within 1 meV of each other. Near Γ they have no splitting that is linear in k, or one with a coefficient under 0.05 eV Å. The fit gives about 0.007, which is too small to be resolved here.", "Spins at the conduction edge: the band's two branches lie within 1 meV of each other. Near Γ they have no splitting that is linear in k, or one with a coefficient under 0.05 eV Å."]}, "run_times": {"this_property": ["r²SCAN+SOC single point with band energies (20 atoms, 54 k-points, with a search for the band edges over many further k-points): 46 s on 16 vCPUs (Intel Xeon)."]}}